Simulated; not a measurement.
{"series": "dissociative adsorption, as the site's atoms change (reaction: Si₂H₆(g) → Si₂H₅* + H*; crystal: Ge; face: (001)-2×1; cover of the other sites: none; site: neighbouring atoms of two dimers in one row)", "what_changes": "the site's atoms", "about": "These values are gathered from the members' own records, and the series may have further members that aren't given here. A pair of members is compared in the methods that have both. The methods disagree on it if two put it in opposite orders, each by more than any stated margin, and it's otherwise too close to tell if one is within that margin. Signs are counted likewise. A percentage is null where the mean size is within the margin. Agreement between methods doesn't show that they're right.", "quantities": [{"quantity": "the barrier from the lowest earlier minimum on the surface to the saddle, in eV", "methods_and_checks": ["Plane-wave PAW DFT on slabs in the DFT code, with no zero-point terms. A learned potential proposed the structures, r²SCAN+rVV10 converged them, and any other method is a single point on those. This sort of step missed our check against measurements. Against 3 measured activation energies of hydrides' and HCl's sticking on Si(001) and Ge(001), with zero-point terms added and the lowest of our mechanisms for each, r²SCAN+rVV10 was off by 0.33 eV on average (98% of their mean size), and too low in each. On the same structures the error was 0.26 eV (77%) in HSE06-D3(BJ), 0.21 eV (62%) in rev-vdW-DF2, 0.19 eV (57%) in RPBE. An apparent activation energy of sticking is only a rough measure of the saddle's energy from the gas. RPBE has no dispersion term, so can put a state that dispersion binds, as it does a large adsorbed molecule, far too high. The methods' agreement is therefore also counted without it."], "members": [{"member": "at neighbouring atoms of two dimers in one row (bare Ge and bare Ge)", "r²SCAN+rVV10": 0.45, "HSE06-D3(BJ)": 0.62, "rev-vdW-DF2": 0.56, "RPBE": 0.5}, {"member": "at neighbouring atoms of two dimers in one row (bare Ge and bare Sn)", "note": "Its own record lists a doubt.", "r²SCAN+rVV10": 0.63, "HSE06-D3(BJ)": 0.85, "rev-vdW-DF2": 0.73, "RPBE": 0.55}], "agreement": {"margin": 0.03, "all methods but RPBE": {"on_each_member's_sign": {"agree": 2, "disagree": 0}, "on_each_pair's_order": {"agree": 1, "disagree": 0}}, "all methods": {"on_each_member's_sign": {"agree": 2, "disagree": 0}, "on_each_pair's_order": {"agree": 1, "disagree": 0}}, "HSE06-D3(BJ) against r²SCAN+rVV10": {"on_each_member's_sign": {"agree": 2, "disagree": 0}, "on_each_pair's_order": {"agree": 1, "disagree": 0}, "mean_difference": 0.195, "mean_absolute_difference_as_percent_of_the_mean_size": 36.1, "mean_absolute_difference_in_changes_between_members_as_percent_of_their_mean_size": 27.8}, "rev-vdW-DF2 against r²SCAN+rVV10": {"on_each_member's_sign": {"agree": 2, "disagree": 0}, "on_each_pair's_order": {"agree": 1, "disagree": 0}, "mean_difference": 0.105, "mean_absolute_difference_as_percent_of_the_mean_size": 19.4, "mean_absolute_difference_in_changes_between_members_as_percent_of_their_mean_size": 5.6}, "RPBE against r²SCAN+rVV10": {"on_each_member's_sign": {"agree": 2, "disagree": 0}, "on_each_pair's_order": {"agree": 1, "disagree": 0}, "mean_difference": -0.015, "mean_absolute_difference_as_percent_of_the_mean_size": 12.0, "mean_absolute_difference_in_changes_between_members_as_percent_of_their_mean_size": 72.2}}}, {"quantity": "the largest rise on the whole way from the reactants to the products, any desorption included, in eV", "methods_and_checks": ["Plane-wave PAW DFT on slabs in the DFT code, with no zero-point terms. A learned potential proposed the structures, r²SCAN+rVV10 converged them, and any other method is a single point on those. This sort of step missed our check against measurements. Against 3 measured activation energies of hydrides' and HCl's sticking on Si(001) and Ge(001), with zero-point terms added and the lowest of our mechanisms for each, r²SCAN+rVV10 was off by 0.33 eV on average (98% of their mean size), and too low in each. On the same structures the error was 0.26 eV (77%) in HSE06-D3(BJ), 0.21 eV (62%) in rev-vdW-DF2, 0.19 eV (57%) in RPBE. An apparent activation energy of sticking is only a rough measure of the saddle's energy from the gas. RPBE has no dispersion term, so can put a state that dispersion binds, as it does a large adsorbed molecule, far too high. The methods' agreement is therefore also counted without it."], "members": [{"member": "at neighbouring atoms of two dimers in one row (bare Ge and bare Ge)", "r²SCAN+rVV10": 0.45, "HSE06-D3(BJ)": 0.62, "rev-vdW-DF2": 0.56, "RPBE": 0.75}, {"member": "at neighbouring atoms of two dimers in one row (bare Ge and bare Sn)", "note": "Its own record lists a doubt.", "r²SCAN+rVV10": 0.63, "HSE06-D3(BJ)": 0.85, "rev-vdW-DF2": 0.73, "RPBE": 0.96}], "agreement": {"margin": 0.03, "all methods but RPBE": {"on_each_member's_sign": {"agree": 2, "disagree": 0}, "on_each_pair's_order": {"agree": 1, "disagree": 0}}, "all methods": {"on_each_member's_sign": {"agree": 2, "disagree": 0}, "on_each_pair's_order": {"agree": 1, "disagree": 0}}, "HSE06-D3(BJ) against r²SCAN+rVV10": {"on_each_member's_sign": {"agree": 2, "disagree": 0}, "on_each_pair's_order": {"agree": 1, "disagree": 0}, "mean_difference": 0.195, "mean_absolute_difference_as_percent_of_the_mean_size": 36.1, "mean_absolute_difference_in_changes_between_members_as_percent_of_their_mean_size": 27.8}, "rev-vdW-DF2 against r²SCAN+rVV10": {"on_each_member's_sign": {"agree": 2, "disagree": 0}, "on_each_pair's_order": {"agree": 1, "disagree": 0}, "mean_difference": 0.105, "mean_absolute_difference_as_percent_of_the_mean_size": 19.4, "mean_absolute_difference_in_changes_between_members_as_percent_of_their_mean_size": 5.6}, "RPBE against r²SCAN+rVV10": {"on_each_member's_sign": {"agree": 2, "disagree": 0}, "on_each_pair's_order": {"agree": 1, "disagree": 0}, "mean_difference": 0.315, "mean_absolute_difference_as_percent_of_the_mean_size": 58.3, "mean_absolute_difference_in_changes_between_members_as_percent_of_their_mean_size": 16.7}}}, {"quantity": "the saddle's energy from the gas, in eV", "methods_and_checks": ["Plane-wave PAW DFT on slabs in the DFT code, with no zero-point terms. A learned potential proposed the structures, r²SCAN+rVV10 converged them, and any other method is a single point on those. This sort of step missed our check against measurements. Against 3 measured activation energies of hydrides' and HCl's sticking on Si(001) and Ge(001), with zero-point terms added and the lowest of our mechanisms for each, r²SCAN+rVV10 was off by 0.33 eV on average (98% of their mean size), and too low in each. On the same structures the error was 0.26 eV (77%) in HSE06-D3(BJ), 0.21 eV (62%) in rev-vdW-DF2, 0.19 eV (57%) in RPBE. An apparent activation energy of sticking is only a rough measure of the saddle's energy from the gas. RPBE has no dispersion term, so can put a state that dispersion binds, as it does a large adsorbed molecule, far too high. The methods' agreement is therefore also counted without it."], "members": [{"member": "at neighbouring atoms of two dimers in one row (bare Ge and bare Ge)", "r²SCAN+rVV10": -0.1, "HSE06-D3(BJ)": -0.11, "rev-vdW-DF2": 0.09, "RPBE": 0.75}, {"member": "at neighbouring atoms of two dimers in one row (bare Ge and bare Sn)", "note": "Its own record lists a doubt.", "r²SCAN+rVV10": 0.1, "HSE06-D3(BJ)": 0.1, "rev-vdW-DF2": 0.3, "RPBE": 0.96}], "agreement": {"margin": 0.03, "all methods but RPBE": {"on_each_member's_sign": {"agree": 1, "disagree": 1}, "on_each_pair's_order": {"agree": 1, "disagree": 0}}, "all methods": {"on_each_member's_sign": {"agree": 1, "disagree": 1}, "on_each_pair's_order": {"agree": 1, "disagree": 0}}, "HSE06-D3(BJ) against r²SCAN+rVV10": {"on_each_member's_sign": {"agree": 2, "disagree": 0}, "on_each_pair's_order": {"agree": 1, "disagree": 0}, "mean_difference": -0.005, "mean_absolute_difference_as_percent_of_the_mean_size": 5.0, "mean_absolute_difference_in_changes_between_members_as_percent_of_their_mean_size": 5.0}, "rev-vdW-DF2 against r²SCAN+rVV10": {"on_each_member's_sign": {"agree": 1, "disagree": 1}, "on_each_pair's_order": {"agree": 1, "disagree": 0}, "mean_difference": 0.195, "mean_absolute_difference_as_percent_of_the_mean_size": 195.0, "mean_absolute_difference_in_changes_between_members_as_percent_of_their_mean_size": 5.0}, "RPBE against r²SCAN+rVV10": {"on_each_member's_sign": {"agree": 1, "disagree": 1}, "on_each_pair's_order": {"agree": 1, "disagree": 0}, "mean_difference": 0.855, "mean_absolute_difference_as_percent_of_the_mean_size": 855.0, "mean_absolute_difference_in_changes_between_members_as_percent_of_their_mean_size": 5.0}}}, {"quantity": "the adsorption energy, in eV", "methods_and_checks": ["Plane-wave PAW DFT on slabs in the DFT code, with no zero-point terms. A learned potential proposed the structures, r²SCAN+rVV10 converged them, and any other method is a single point on those. This sort of step missed our check against measurements. Against 3 measured activation energies of hydrides' and HCl's sticking on Si(001) and Ge(001), with zero-point terms added and the lowest of our mechanisms for each, r²SCAN+rVV10 was off by 0.33 eV on average (98% of their mean size), and too low in each. On the same structures the error was 0.26 eV (77%) in HSE06-D3(BJ), 0.21 eV (62%) in rev-vdW-DF2, 0.19 eV (57%) in RPBE. An apparent activation energy of sticking is only a rough measure of the saddle's energy from the gas. RPBE has no dispersion term, so can put a state that dispersion binds, as it does a large adsorbed molecule, far too high. The methods' agreement is therefore also counted without it."], "members": [{"member": "at neighbouring atoms of two dimers in one row (bare Ge and bare Ge)", "r²SCAN+rVV10": -0.55, "HSE06-D3(BJ)": -0.73, "rev-vdW-DF2": -0.47, "RPBE": 0.24}, {"member": "at neighbouring atoms of two dimers in one row (bare Ge and bare Sn)", "note": "Its own record lists a doubt.", "r²SCAN+rVV10": -0.53, "HSE06-D3(BJ)": -0.76, "rev-vdW-DF2": -0.43, "RPBE": 0.41}], "agreement": {"margin": 0.03, "all methods but RPBE": {"on_each_member's_sign": {"agree": 2, "disagree": 0}, "on_each_pair's_order": {"agree": 0, "disagree": 0, "too_close_to_tell": 1}}, "all methods": {"on_each_member's_sign": {"agree": 0, "disagree": 2}, "on_each_pair's_order": {"agree": 0, "disagree": 0, "too_close_to_tell": 1}}, "HSE06-D3(BJ) against r²SCAN+rVV10": {"on_each_member's_sign": {"agree": 2, "disagree": 0}, "on_each_pair's_order": {"agree": 0, "disagree": 0, "too_close_to_tell": 1}, "mean_difference": -0.205, "mean_absolute_difference_as_percent_of_the_mean_size": 38.0, "mean_absolute_difference_in_changes_between_members_as_percent_of_their_mean_size": null}, "rev-vdW-DF2 against r²SCAN+rVV10": {"on_each_member's_sign": {"agree": 2, "disagree": 0}, "on_each_pair's_order": {"agree": 0, "disagree": 0, "too_close_to_tell": 1}, "mean_difference": 0.09, "mean_absolute_difference_as_percent_of_the_mean_size": 16.7, "mean_absolute_difference_in_changes_between_members_as_percent_of_their_mean_size": null}, "RPBE against r²SCAN+rVV10": {"on_each_member's_sign": {"agree": 0, "disagree": 2}, "on_each_pair's_order": {"agree": 0, "disagree": 0, "too_close_to_tell": 1}, "mean_difference": 0.865, "mean_absolute_difference_as_percent_of_the_mean_size": 160.2, "mean_absolute_difference_in_changes_between_members_as_percent_of_their_mean_size": null}}}, {"quantity": "the reaction energy, in eV", "methods_and_checks": ["Plane-wave PAW DFT on slabs in the DFT code, with no zero-point terms. A learned potential proposed the structures, r²SCAN+rVV10 converged them, and any other method is a single point on those. This sort of step missed our check against measurements. Against 3 measured activation energies of hydrides' and HCl's sticking on Si(001) and Ge(001), with zero-point terms added and the lowest of our mechanisms for each, r²SCAN+rVV10 was off by 0.33 eV on average (98% of their mean size), and too low in each. On the same structures the error was 0.26 eV (77%) in HSE06-D3(BJ), 0.21 eV (62%) in rev-vdW-DF2, 0.19 eV (57%) in RPBE. An apparent activation energy of sticking is only a rough measure of the saddle's energy from the gas. RPBE has no dispersion term, so can put a state that dispersion binds, as it does a large adsorbed molecule, far too high. The methods' agreement is therefore also counted without it."], "members": [{"member": "at neighbouring atoms of two dimers in one row (bare Ge and bare Ge)", "r²SCAN+rVV10": -1.59, "HSE06-D3(BJ)": -1.72, "rev-vdW-DF2": -1.24, "RPBE": -0.59}, {"member": "at neighbouring atoms of two dimers in one row (bare Ge and bare Sn)", "note": "Its own record lists a doubt.", "r²SCAN+rVV10": -1.22, "HSE06-D3(BJ)": -1.35, "rev-vdW-DF2": -0.89, "RPBE": -0.23}], "agreement": {"margin": 0.03, "all methods but RPBE": {"on_each_member's_sign": {"agree": 2, "disagree": 0}, "on_each_pair's_order": {"agree": 1, "disagree": 0}}, "all methods": {"on_each_member's_sign": {"agree": 2, "disagree": 0}, "on_each_pair's_order": {"agree": 1, "disagree": 0}}, "HSE06-D3(BJ) against r²SCAN+rVV10": {"on_each_member's_sign": {"agree": 2, "disagree": 0}, "on_each_pair's_order": {"agree": 1, "disagree": 0}, "mean_difference": -0.13, "mean_absolute_difference_as_percent_of_the_mean_size": 9.3, "mean_absolute_difference_in_changes_between_members_as_percent_of_their_mean_size": 0.0}, "rev-vdW-DF2 against r²SCAN+rVV10": {"on_each_member's_sign": {"agree": 2, "disagree": 0}, "on_each_pair's_order": {"agree": 1, "disagree": 0}, "mean_difference": 0.34, "mean_absolute_difference_as_percent_of_the_mean_size": 24.2, "mean_absolute_difference_in_changes_between_members_as_percent_of_their_mean_size": 5.4}, "RPBE against r²SCAN+rVV10": {"on_each_member's_sign": {"agree": 2, "disagree": 0}, "on_each_pair's_order": {"agree": 1, "disagree": 0}, "mean_difference": 0.995, "mean_absolute_difference_as_percent_of_the_mean_size": 70.8, "mean_absolute_difference_in_changes_between_members_as_percent_of_their_mean_size": 2.7}}}]}